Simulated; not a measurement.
{"formula": "Y4CoZn", "space_group": "C2/c", "property": "electric field gradients and quadrupole couplings", "method": {"name": "r²SCAN", "program": "dft", "known_error": "In our tests on 74 crystals, none a known magnet or with a U, 83 quadrupole couplings lay typically 10% from the measured ones, but small ones can be far off, and in four salts with nearly degenerate d orbitals Fe's Mössbauer splittings were mostly 1.6 to 3 times too large."}, "notes": ["The gradients are for atoms at rest. Vzz is the tensor's principal value of largest size. A coupling is the size of eQVzz/h, for the isotope's tabulated quadrupole moment Q (Stone, IAEA, INDC(NDS)-0833, 2021). A site's number counts its element's sites in the structure's order.", "The remaining notes are on the crystal's structure and ground state.", "r²SCAN puts the magnetic metals Cr, Fe and Co too low in energy beside many of their compounds, so one that has been made can seem unstable, most of all where that element is among its competing phases.", "r²SCAN can give a metal moments that are too large, or that the real one lacks, and can choose the wrong order."], "caution": "Some of these results are doubtful; see the notes after them.", "values": {"sites": {"Y1": {"Vzz_1e21_V_per_m2": 5.94, "asymmetry": 0.34}, "Y2": {"Vzz_1e21_V_per_m2": -3.71, "asymmetry": 0.5}, "Co": {"Vzz_1e21_V_per_m2": 1.41, "asymmetry": 0.14, "Vzz_axis": "at 41° to its shortest bond (to Y)", "isotope": "59Co", "quadrupole_coupling_size_MHz": 14.4, "highest_NQR_line_MHz": 3.07}, "Zn": {"Vzz_1e21_V_per_m2": 3.33, "asymmetry": 0.78, "isotope": "67Zn", "quadrupole_coupling_size_MHz": 9.81, "highest_NQR_line_MHz": 2.69}}}, "structure": {"cell": {"a": 8.325, "b": 12.337, "c": 6.229, "beta": 104.87}, "sites": [["Y", "8f", 0.1035, 0.1707, 0.0363], ["Y", "8f", 0.2079, 0.4201, 0.4179], ["Co", "4e", 0, 0.0032, 0.25], ["Zn", "4e", 0, 0.6292, 0.25]], "relaxed_in": "r²SCAN", "starting_structure": "a calculated one from the Alexandria database"}, "ground_state": {"method": "r²SCAN", "program": "dft", "energy_above_hull_meV_per_atom": 52, "magnetic_order": "antiferromagnetic"}, "notes_on_the_results": {"notes": ["By Löwdin's projections, Co's d orbitals hold 7.89 electrons, and dxy + dx²−y² − (dxz + dyz)/2 − dz² is −0.02, with z along the axis of Vzz. These counts move charge from anions to cations, so they compare only between sites with like neighbours, and to about 0.03 electron. A positive imbalance makes Vzz more positive, but uneven p orbitals, which aren't counted, often outweigh it.", "At Y1, Y2 and Zn, a coarser mesh of k-points may change the gradient by up to a quarter, or by 0.04 × 10²¹ V/m² where it is small.", "The gradients are those of the magnetic state, whose order, uneven filling of the orbitals or slight distortion can give a site a gradient or an asymmetry that the structure's symmetry forbids. Where it makes a site's atoms differ, the largest is given. Vzz runs from +5.75 to +5.94 at Y1 and from −3.71 to −3.23 at Y2. An NQR line leaves out the hyperfine field of that order, which would split it.", "The remaining notes are on the crystal's structure and ground state.", "In its magnetic order, a distortion shifts atoms by up to 0.02 Å, which is averaged out in the structure that is given."]}, "run_times": {"this_property": ["r²SCAN single point with electric field gradients, 2 runs (24 atoms, spin-polarised): 3.7 min (160 k-points) and 8.9 min (320 k-points) on 16 vCPUs (AMD EPYC).", "r²SCAN single point (24 atoms, 162 k-points, spin-polarised): 4.6 min on 16 vCPUs (AMD EPYC).", "Together these used 4.6 vCPU-hours."]}}